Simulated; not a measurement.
{"formula": "K2SrV4O12", "space_group": "P4/nbm", "property": "dielectric response", "method": {"name": "r²SCAN perturbation theory, at 0 K", "program": "dft", "known_error": "In our tests against measurements, in r²SCAN, electronic permittivities under 5, in transition metals' compounds, were typically 10% off (4 crystals), and static ones under 20 were 4% off (85, mostly measured at room temperature)."}, "notes": ["The indices and the reflectance, at normal incidence, hold well below the gap and above the vibrations, and the polarisability is by Clausius and Mossotti's relation. A single permittivity is a mean over directions, and the single index and the reflectance follow from the mean electronic permittivity. The principal indices are listed lowest first, and the birefringence is their spread.", "Tensors have x along a and y in the plane of a and b, and a Born tensor is that of the atom at its site's listed position, with a row for each direction of the field. An element's sites are numbered in the structure's order.", "The listed frequencies are harmonic, at Γ and transverse, with each degenerate set given once. Stability away from Γ wasn't calculated.", "The remaining notes are on the crystal's structure and ground state.", "In a chromate or an alkali metal's vanadate, the gap in r²SCAN can be too wide, as four were by 15 to 23% in our tests."], "caution": "Some of these results are doubtful; see the notes after them.", "values": {"static_permittivity": 8.21, "electronic_permittivity": 3.08, "ionic_permittivity": 5.13, "refractive_index": 1.76, "principal_refractive_indices": [1.692, 1.786, 1.786], "birefringence": 0.094, "reflectance_below_the_gap": 0.075, "electronic_polarisability_Å3_per_formula_unit": 31.0, "static_permittivity_tensor": [[7.67, 0, 0], [0, 7.67, 0], [0, 0, 9.28]], "electronic_permittivity_tensor": [[3.19, 0, 0], [0, 3.19, 0], [0, 0, 2.86]], "born_charges_e": [{"site": "K", "mean": 1.25, "tensor": [[1.15, -0.25, -0.1], [-0.25, 1.15, 0.1], [-0.04, 0.04, 1.46]]}, {"site": "Sr", "mean": 3.34, "tensor": [[3.33, 0, 0], [0, 3.33, 0], [0, 0, 3.37]]}, {"site": "V", "mean": 3.62, "tensor": [[3.95, 0, 0], [0, 4.02, 0.26], [0, -0.46, 2.9]]}, {"site": "O1", "mean": -1.9, "tensor": [[-2.58, -1.8, -0.14], [-1.8, -2.58, 0.14], [-0.08, 0.08, -0.55]]}, {"site": "O2", "mean": -1.59, "tensor": [[-1.62, 0.42, 1.21], [0.4, -1.18, -0.47], [0.99, -0.45, -1.96]]}], "infrared_active_frequencies_cm-1": [38, 59, 79, 84, 110, 113, 133, 139, 164, 166, 166, 201, 226, 246, 274, 340, 364, 370, 526, 575, 819, 926, 937, 964], "permittivity_that_each_adds": [0.89, 0.09, 0.33, 0.04, 0.14, 0.07, 0.7, 0.87, 0.45, 0.15, 0.04, 0.04, 0.16, 0.01, 0.0, 0.13, 0.0, 0.04, 0.09, 0.01, 0.65, 0.02, 0.18, 0.02], "other_optical_frequencies_cm-1": [13, 61, 71, 82, 83, 95, 97, 100, 107, 119, 120, 122, 127, 131, 137, 146, 146, 156, 162, 175, 219, 236, 245, 248, 250, 261, 261, 262, 266, 268, 302, 331, 342, 343, 360, 360, 362, 369, 372, 377, 378, 472, 483, 532, 595, 673, 674, 835, 837, 910, 923, 925, 933, 940, 945, 965, 978, 990, 997], "highest_polar_longitudinal_frequency_cm-1": 1023}, "structure": {"origin_choice": 2, "cell": {"a": 10.898, "c": 5.343}, "sites": [["K", "4e", 0, 0, 0], ["Sr", "2a", 0.25, 0.25, 0], ["V", "8l", 0.5301, 0.25, 0.5], ["O", "8m", 0.1259, 0.8741, 0.3958], ["O", "16n", 0.0552, 0.2046, 0.2641]], "relaxed_in": "r²SCAN", "starting_structure": "a measured one from the Crystallography Open Database"}, "ground_state": {"method": "r²SCAN", "program": "dft", "energy_above_hull_meV_per_atom": 0, "magnetic_order": "none"}, "notes_on_the_results": {"notes": ["Of the 5.13 that the ions add to the mean permittivity, 0.89 comes from the vibration at 38 cm⁻¹ (kinetic energy 49% O and 42% K), 0.87 from that at 139 cm⁻¹ (38% Sr, 25% O, 24% K and 13% V) and 0.70 from that at 133 cm⁻¹ (31% K, 29% O, 25% Sr and 15% V). The polar vibrations' mean frequency, weighted by what each adds and taken over inverse squares, is 79 cm⁻¹.", "The lowest optical vibration's kinetic energy is 63% O and 28% V, and the highest one's 80% O and 20% V.", "The lowest frequency is too near zero to tell whether the crystal would distort, since for such a vibration a real one under 20 cm⁻¹ can't be told from an imaginary one.", "The structure's symmetry forbids piezoelectricity."]}, "run_times": {"this_property": ["r²SCAN DFPT Γ-point phonons, permittivity and Born charges with their ground state (38 atoms, 24 k-points, further k-points of its own for the field's response): 1.9 min on 16 vCPUs (AMD EPYC)."]}}